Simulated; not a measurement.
{"formula": "Li2Pb2O3", "space_group": "P2_1/c", "property": "spin–orbit splittings at the band edges", "method": {"name": "r²SCAN with spin–orbit coupling", "program": "dft", "known_error": "In our tests on 11 semiconductors with no atom heavier than tellurium, r²SCAN's split-off energies were typically 5% under the measured ones (in Carrier and Wei, arXiv:cond-mat/0403409), while its gaps are usually too narrow, and its spin splittings have had only one test against measurement (Sakano et al., arXiv:1205.3005)."}, "notes": ["The bands, and so the gap, were made self-consistent with spin–orbit coupling, with no atom moved.", "The crystal has an inversion, which with time reversal keeps every level twofold, so no band's spins are split.", "Coordinates of k are in the reciprocal axes of the conventional cell.", "The remaining notes are on the crystal's structure and ground state.", "The gap in r²SCAN+rVV10 is typically 20 to 30% too narrow, by our tests."], "values": {"r²SCAN_gap_without_the_coupling_eV": 2.38, "r²SCAN_gap_with_the_coupling_eV": 2.29, "valence_top_at": "zone-boundary point k = (0.5, 0, 0)", "conduction_bottom_at": "near k = (0.5, 0.41, 0)", "valence_spin_splitting_meV": 0, "valence_spin_splitting_coefficient_α_eV_Å": 0, "conduction_spin_splitting_meV": 0, "conduction_spin_splitting_coefficient_α_eV_Å": 0}, "structure": {"cell": {"a": 5.648, "b": 5.567, "c": 9.321, "beta": 126.14}, "sites": [["Li", "4e", 0.0863, 0.1417, 0.8477], ["Pb", "4e", 0.2811, 0.6825, 0.0614], ["O", "2a", 0, 0, 0], ["O", "4e", 0.0579, 0.5426, 0.1736]], "relaxed_in": "r²SCAN+rVV10", "starting_structure": "a calculated one from the Alexandria database"}, "ground_state": {"method": "r²SCAN+rVV10", "program": "dft", "energy_above_hull_meV_per_atom": 90, "magnetic_order": "none"}, "notes_on_the_results": {"notes": ["Without the coupling, neither edge is a threefold level that lies clear of the other bands, so no split-off energy is given."]}, "run_times": {"this_property": ["r²SCAN single point, 2 runs (14 atoms): 9 s (36 k-points) and 23 s (160 k-points) on 4 vCPUs (Intel Xeon).", "r²SCAN single point with band energies, 2 runs (14 atoms, 36 k-points): 10 s (bands at 91 k-points) and 11 s (bands at 87 k-points) on 16 vCPUs (Intel Xeon).", "r²SCAN single point with band energies (14 atoms, 36 k-points, bands at 17 k-points): 8 s on 4 vCPUs (Intel Xeon).", "r²SCAN+SOC single point with band energies (14 atoms, 36 k-points, with a search for the band edges over many further k-points): 16 s on 16 vCPUs (Intel Xeon).", "Together these used 13 vCPU-minutes."]}}